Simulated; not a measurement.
{"formula": "Ba5(AsO4)3S", "space_group": "P2_1/m", "property": "magnetic ground state among collinear orders", "method": {"name": "r²SCAN", "program": "dft", "known_error": "On insulators without a U in our tests, it told rightly whether a magnet has a net moment or is an antiferromagnet in 124 of 135, missed measured ordered moments by 0.4 μB on average, and gave an order to 9 of 22 that really have none. Its competing phases and elements may have used any of our builds. Put on one zero, their energies agreed within 0.13 meV per atom in nine of ten, but about one magnetic run in fifty ended in another state."}, "notes": ["The moments are spins alone, and a site's is that within a sphere whose radius is about 0.4 of its atom's shortest bond.", "A label such as O8 counts that element's sites, in the structure's order.", "Where the moments lie on non-metals, the gap in r²SCAN can be far narrower than a hybrid functional's."], "caution": "Some of these results are doubtful; see the notes after them.", "values": {"magnetic_order": "ferromagnetic", "kind_of_order_is_decided_in_this_method": false, "net_moment_μB_per_formula_unit": 1.0, "magnetisation_T": 0.031, "site_moments_μB": {"O8": 0.04, "S": 0.76}, "list_of_orders_from_another_structure_or_filling": [{"order": "spins opposed in none of the S–S pairs at 3.87 Å and 2/3 at 10.64 Å", "energy_meV_per_magnetic_atom": -80}, {"order": "spins opposed in all of the S–S pairs at 3.87 Å and 2/3 at 10.64 Å", "energy_meV_per_magnetic_atom": -80}, {"order": "spins opposed in half of the S–S pairs at 3.87 Å and 2/3 at 10.64 Å", "energy_meV_per_magnetic_atom": -79}, {"order": "parallel spins", "energy_meV_per_magnetic_atom": 0}]}, "structure": {"cell": {"a": 10.43, "b": 7.821, "c": 10.609, "beta": 119.07}, "sites": [["Ba", "2e", 0.0247, 0.25, 0.2625], ["Ba", "2e", 0.2499, 0.25, 0.9953], ["Ba", "2e", 0.7434, 0.25, 0.7518], ["Ba", "4f", 0.3314, 0.0015, 0.6669], ["As", "2e", 0.4113, 0.25, 0.3744], ["As", "2e", 0.6365, 0.25, 0.0321], ["As", "2e", 0.9629, 0.25, 0.5888], ["O", "2e", 0.1483, 0.25, 0.6664], ["O", "2e", 0.3367, 0.25, 0.485], ["O", "2e", 0.5202, 0.25, 0.8521], ["O", "2e", 0.5408, 0.25, 0.1239], ["O", "2e", 0.5971, 0.25, 0.4696], ["O", "2e", 0.8808, 0.25, 0.4055], ["O", "4f", 0.0985, 0.574, 0.3643], ["O", "4f", 0.2527, 0.5758, 0.9149], ["O", "4f", 0.361, 0.0753, 0.2667], ["S", "2a", 0, 0, 0]], "relaxed_in": "r²SCAN", "starting_structure": "a calculated one from the Materials Project"}, "ground_state": {"method": "r²SCAN", "program": "dft", "energy_above_hull_meV_per_atom": 64}, "notes_on_the_results": {"notes": ["By their coarse meshes of k-points, the list's energies can be several meV off.", "The crystal's relaxation began in space group P6_3/m with 42 atoms in the primitive cell, and didn't keep that symmetry.", "The magnetic order is undecided, since the lowest states are too close to rank with confidence. One of them has opposed spins and no net moment, and the values are for another.", "This is the lowest state found from seven collinear starts. The list's distances and energies, per S, are from rougher runs with fewer k-points, on the structure to which parallel spins first relaxed. With the two compared states relaxed and with the full k-points, the best other state lies within 0.1 meV per S of it. The list leaves out further states, from +27 up. In the list, the state at 0 is a metal.", "Parallel spins gain 172 meV per S by a distortion that changes the crystal's symmetry, to which an opposed order led, and the comparison allows for that.", "The list is from before parallel spins gained 172 meV per S, so its differences hold much of that gain, and aren't couplings of the spins."]}}